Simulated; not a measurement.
{"material": "Ni₂Ge on β-Ga₂O₃(100)", "family": "contacts to zinc oxide and gallium oxide", "design": {"semiconductor": "beta-Ga2O3", "face": "(100)", "contact": "Ni2Ge"}, "name": "Ni₂Ge on β-Ga₂O₃(100)", "semiconductor": "beta-Ga2O3", "semiconductor_face": "(100)", "contact": "Ni2Ge", "contact_structure": "Co₂Si type", "contact_space_group": "Pnma", "spin": "none, so any magnetic order is left out", "terminating_element": null, "segregated_element": null, "method": "Periodic cells of alternating semiconductor and contact, each with two interfaces and its own orientation of the contact, which takes the strain. The learned potential PET-MAD chose each cell's endings and arrangement. The DFT code then relaxed all but the semiconductor's middle in r²SCAN (PAW, 480 eV). A barrier joins r²SCAN's Fermi level to the bulk's HSE06 band edges through the electrostatic potential in that middle. It and the interface energy are means of the cell's two interfaces. The interface energy is against the bulk semiconductor and the strained contact, whose strain energy is the learned potential's, at the chemical potentials given, which are in the middle of any range that is left free, and against the pure element for any added atoms. That with no reservoir has each cell at the potentials that favour it least, of those that the two crystals allow. A relaxation has settled once its forces are under 0.12 eV/Å and the next step promises under 0.03 eV, or once they are under 0.35 eV/Å and two steps have gained under 0.03 eV.", "check_against_measurements": {"summary": "This method failed its comparison with measurements on such contacts. Against published electron barriers of 28 contacts on ZnO and β-Ga₂O₃, it was 0.57 eV off (root mean square), and 0.28 eV too low on average. The difference between two contacts was 0.75 eV off, which is worse than the 0.25 eV of predicting none, as it makes barriers vary with the metal far more than measured ones do. Compounds and interface energies are unchecked. That comparison came before the search was made to favour stoichiometric faces, and a rerun of most of its cases was still worse than predicting none. The calculated gaps of ZnO and β-Ga₂O₃ are only 2.50 and 4.19 eV, against a measured 3.35 (as quoted in Allen's thesis, University of Canterbury, 2008) and 4.88 (as quoted by Mock et al., Physical Review B 96, 245205, 2017), so hole barriers are probably too low. So these values are this method's, and aren't known to be a real contact's.", "properties": {}}, "notes": ["with one cell, the barrier is that of the arrangement found, and another search could give a different one", "every interface is clean and at 0 K; the search lets the outer 3 to 4 Å of each crystal mix, which for a reactive metal can take up most or all of the contact, as that may be only 11 Å thick", "the search is short and can miss the lowest arrangement, and the barriers have no image lowering or band bending", "the k-mesh is shifted to leave out the zone's centre, so states at a band's very edge aren't sampled; a negative barrier means that the Fermi level lies in the band, and its size is rough", "in choosing the cells, any more or less O than a stoichiometric face has was priced at whichever end of the semiconductor's range of chemical potentials favours it least"], "caution": "Some of these results are doubtful; see the notes after them.", "electron_barrier_eV": 0.37, "hole_barrier_eV": 3.82, "hse06_band_gap_eV": 4.19, "interface_energy_J_per_m2": 1.83, "interface_energy_with_no_reservoir_J_per_m2": 1.94, "values_are": "means over the cells", "cells_without_a_result": 0, "barrier_standard_error_eV": 0.27, "barrier_standard_error_is": "from the 0.27 eV by which such a contact's cells usually scatter", "chemical_potentials_against_the_elements_eV": {"Ga": -2.61, "O": -1.74, "Ni": -0.19, "Ge": -0.39}, "cells": [{"contact_face": "(001)", "contact_strains_percent": [-2.4, -6.3], "area_angstrom2": 70.6, "formula": "Ga64Ge32Ni59O96", "electron_barrier_eV": 0.37, "hole_barrier_eV": 3.82, "interface_energy_J_per_m2": 1.83, "rough_electron_barriers_at_the_semiconductors_upper_and_lower_faces_from_the_field_in_its_middle_eV": [0.24, 0.5], "k_mesh": [4, 2, 1], "largest_force_eV_per_angstrom": 0.088, "relaxation_settled": true, "thickest_mixed_layer_angstrom": 0.0, "contact_atoms": 91, "contact_atoms_over_3.6_angstrom_from_the_semiconductors": 73, "structure_from_the_learned_potential": {"lattice_angstrom": [[-6.077, 0.0, 0.0], [-3.038, -11.616, 0.0], [2.171, 3.047, 40.369]], "species": ["Ni", "Ni", "Ni", "Ni", "Ni", "Ni", "Ni", "Ni", "Ge", "Ge", "Ge", "Ge", "Ni", "Ni", "Ni", "Ni", "Ni", "Ni", "Ni", "Ni", "Ge", "Ge", "Ge", "Ge", "Ni", "O", "O", "O", "O", "O", "O", "O", "O", "Ga", "Ga", "Ga", "Ga", "Ga", "Ga", "Ga", "Ga", "O", "O", "O", "O", "O", "O", "O", "O", "Ga", "Ga", "Ga", "Ga", "Ga", "Ga", "Ga", "Ga", "O", "O", "O", "O", "O", "O", "O", "O", "O", "O", "O", "O", "O", "O", "O", "O", "Ga", "Ga", "Ga", "Ga", "Ga", "Ga", "Ga", "Ga", "O", "O", "O", "O", "O", "O", "O", "O", "Ga", "Ga", "Ga", "Ga", "Ga", "Ga", "Ga", "Ga", "O", "O", "O", "O", "O", "O", "O", "O", "O", "O", "O", "O", "O", "O", "O", "O", "Ga", "Ga", "Ga", "Ga", "Ga", "Ga", "Ga", "Ga", "O", "O", "O", "O", "O", "O", "O", "O", "Ga", "Ga", "Ga", "Ga", "Ga", "Ga", "Ga", "Ga", "O", "O", "O", "O", "O", "O", "O", "O", "O", "O", "O", "O", "O", "O", "O", "O", "Ga", "Ga", "Ga", "Ga", "Ga", "Ga", "Ga", "Ga", "O", "O", "O", "O", "O", "O", "O", "O", "Ga", "Ga", "Ga", "Ga", "Ga", "Ga", "Ga", "Ga", "O", "O", "O", "O", "O", "O", "O", "O", "Ni", "Ni", "Ge", "Ge", "Ge", "Ge", "Ni", "Ni", "Ni", "Ni", "Ni", "Ni", "Ni", "Ni", "Ge", "Ge", "Ge", "Ge", "Ni", "Ni", "Ni", "Ni", "Ni", "Ni", "Ni", "Ni", "Ge", "Ge", "Ge", "Ge", "Ni", "Ni", "Ni", "Ni", "Ni", "Ni", "Ni", "Ni", "Ge", "Ge", "Ge", "Ge", "Ni", "Ni", "Ni", "Ni", "Ni", "Ni", "Ni", "Ni", "Ge", "Ge", "Ge", "Ge", "Ni", "Ni", "Ni", "Ni", "Ni", "Ni", "Ni", "Ni", "Ge", "Ge", "Ge", "Ge"], "cartesian_positions_angstrom": [[-6.023, -9.785, -16.681], [-2.221, -6.89, -16.658], [-0.689, -1.08, -16.653], [-4.5, -3.967, -16.626], [-6.407, -5.42, -16.235], [-2.581, -2.538, -16.22], [-4.124, -8.34, -16.236], [-7.913, -11.244, -16.215], [-6.2, -7.581, -15.356], [-3.919, -10.511, -15.357], [-4.653, -1.814, -15.326], [-2.378, -4.689, -15.304], [-4.222, -6.081, -15.01], [-8.027, -9.012, -14.968], [-2.716, -0.288, -14.939], [-6.495, -3.203, -14.94], [-5.61, -9.451, -14.163], [-6.346, -0.749, -14.125], [-1.833, -6.597, -14.113], [-4.115, -3.731, -14.064], [-3.746, -8.012, -13.768], [-6.002, -5.185, -13.712], [-2.107, -2.217, -13.691], [-7.48, -10.817, -13.62], [-4.157, -1.404, -13.018], [-4.565, -1.575, -11.047], [-7.606, -9.946, -11.038], [-1.508, -4.152, -11.005], [-4.565, -9.941, -11.0], [-7.597, -7.425, -10.993], [-4.558, -4.123, -10.987], [-4.566, -7.4, -10.958], [-1.492, -1.616, -10.947], [-3.014, -2.911, -10.761], [-3.051, -8.67, -10.736], [-6.074, -8.673, -10.741], [-6.088, -2.904, -10.722], [-1.515, -5.79, -10.088], [-7.597, -11.549, -10.071], [-4.553, -11.571, -10.077], [-4.559, -5.764, -10.058], [-3.029, -5.747, -9.039], [-6.08, -11.571, -9.046], [-3.032, -11.566, -9.038], [-6.083, -5.743, -9.033], [-3.04, -2.885, -8.865], [-3.036, -8.716, -8.847], [-6.062, -2.886, -8.843], [-6.085, -8.717, -8.851], [-1.519, -2.863, -7.819], [-4.545, -2.865, -7.8], [-4.562, -8.674, -7.814], [-7.598, -8.673, -7.802], [-3.037, -5.853, -7.056], [-3.037, -0.043, -7.053], [-6.079, -5.852, -7.054], [-6.075, -0.046, -7.052], [-1.518, -1.243, -6.993], [-4.558, -7.052, -6.994], [-4.553, -1.244, -6.98], [-7.596, -7.053, -6.981], [-1.519, -4.459, -6.89], [-4.553, -4.466, -6.888], [-4.558, -10.274, -6.89], [-7.595, -10.275, -6.885], [-3.039, -11.46, -5.062], [-6.075, -11.46, -5.061], [-6.076, -5.651, -5.062], [-3.038, -5.652, -5.062], [-3.038, -8.846, -4.931], [-6.076, -8.846, -4.931], [-6.076, -3.038, -4.931], [-3.038, -3.038, -4.931], [-7.596, -10.055, -4.864], [-4.557, -10.055, -4.864], [-4.557, -4.247, -4.864], [-1.519, -4.247, -4.864], [-6.076, -1.428, -4.054], [-3.038, -1.428, -4.054], [-6.076, -7.236, -4.054], [-3.038, -7.236, -4.054], [-4.557, -1.385, -3.02], [-1.519, -1.385, -3.02], [-4.557, -7.193, -3.02], [-7.596, -7.193, -3.02], [-7.596, -10.19, -2.931], [-4.557, -10.19, -2.931], [-4.557, -4.382, -2.931], [-1.519, -4.382, -2.931], [-6.076, -10.147, -1.897], [-3.038, -10.147, -1.897], [-3.038, -4.339, -1.897], [-6.076, -4.339, -1.897], [-4.557, -1.52, -1.087], [-1.519, -1.52, -1.087], [-4.557, -7.328, -1.087], [-7.596, -7.328, -1.087], [-3.038, -2.729, -1.02], [-6.076, -2.729, -1.02], [-3.038, -8.537, -1.02], [-6.076, -8.537, -1.02], [-3.038, -0.118, -0.913], [-6.076, -0.118, -0.913], [-3.038, -5.926, -0.913], [-6.076, -5.926, -0.913], [-4.557, -1.303, 0.913], [-1.519, -1.303, 0.913], [-4.557, -7.111, 0.913], [-7.596, -7.111, 0.913], [-7.596, -10.308, 1.02], [-4.557, -10.308, 1.02], [-4.557, -4.5, 1.02], [-1.519, -4.5, 1.02], [-6.076, -11.517, 1.087], [-3.038, -11.517, 1.087], [-3.038, -5.709, 1.087], [-6.076, -5.709, 1.087], [-4.557, -2.89, 1.897], [-1.519, -2.89, 1.897], [-4.557, -8.698, 1.897], [-7.596, -8.698, 1.897], [-3.038, -2.847, 2.931], [-6.076, -2.847, 2.931], [-3.038, -8.655, 2.931], [-6.076, -8.655, 2.931], [-3.038, -0.036, 3.02], [-6.076, -0.036, 3.02], [-3.038, -5.844, 3.02], [-6.076, -5.844, 3.02], [-4.557, -11.61, 4.054], [-7.596, -11.61, 4.054], [-1.519, -5.802, 4.054], [-4.557, -5.802, 4.054], [-3.038, -2.982, 4.864], [-6.076, -2.982, 4.864], [-3.038, -8.79, 4.864], [-6.076, -8.79, 4.864], [-1.519, -4.192, 4.931], [-4.557, -4.192, 4.931], [-7.596, -10.0, 4.931], [-4.557, -10.0, 4.931], [-1.52, -1.577, 5.071], [-4.556, -1.577, 5.069], [-7.596, -7.383, 5.067], [-4.556, -7.383, 5.066], [-3.039, -8.567, 6.891], [-6.078, -8.57, 6.891], [-6.073, -2.768, 6.899], [-3.038, -2.77, 6.903], [-6.072, -5.978, 6.994], [-3.044, -0.176, 7.002], [-6.08, -0.182, 7.0], [-3.036, -5.984, 7.015], [-4.559, -7.18, 7.045], [-7.59, -7.179, 7.046], [-1.525, -1.378, 7.056], [-4.56, -1.379, 7.057], [-3.044, -10.17, 7.802], [-6.085, -10.168, 7.816], [-6.061, -4.36, 7.827], [-3.031, -4.361, 7.836], [-4.559, -10.126, 8.851], [-7.609, -10.127, 8.858], [-1.502, -4.345, 8.874], [-4.551, -4.347, 8.892], [-7.58, -7.292, 9.036], [-4.569, -7.282, 9.036], [-1.528, -1.482, 9.042], [-4.556, -1.488, 9.046], [-3.037, -7.244, 10.031], [-6.082, -1.445, 10.065], [-6.074, -7.306, 10.088], [-3.04, -1.471, 10.089], [-4.587, -10.197, 10.735], [-1.514, -4.324, 10.764], [-7.597, -10.201, 10.747], [-4.525, -4.313, 10.787], [-2.993, -5.624, 10.958], [-3.045, -11.416, 10.974], [-6.08, -3.083, 10.988], [-6.083, -11.447, 10.977], [-6.089, -8.933, 10.991], [-3.081, -8.862, 11.026], [-3.025, -3.086, 11.033], [-6.069, -5.674, 11.058], [-5.468, -5.609, 13.006], [-3.097, -8.552, 13.021], [-3.291, -6.292, 13.424], [-5.71, -3.43, 13.699], [-1.954, -0.671, 13.722], [-7.154, -9.372, 13.744], [-5.335, -7.912, 14.06], [-3.106, -10.858, 14.064], [-1.526, -4.922, 14.147], [-3.83, -2.062, 14.162], [-3.964, -4.557, 14.908], [-7.78, -7.379, 14.914], [-5.456, -10.327, 14.976], [-6.255, -1.602, 14.986], [-3.631, -8.916, 15.311], [-5.918, -6.042, 15.346], [-4.419, -0.186, 15.348], [-2.166, -3.108, 15.398], [-3.836, -6.752, 16.228], [-6.129, -3.85, 16.211], [-2.349, -0.93, 16.238], [-7.644, -9.637, 16.222], [-1.946, -5.298, 16.656], [-4.248, -2.386, 16.692], [-3.474, -11.092, 16.627], [-5.735, -8.196, 16.628], [-4.055, -4.592, 17.405], [-6.352, -1.674, 17.443], [-5.574, -10.389, 17.444], [-7.841, -7.491, 17.412], [-2.093, -3.066, 17.855], [-4.377, -0.149, 17.835], [-3.598, -8.872, 17.818], [-5.876, -5.973, 17.836], [-3.417, -6.433, 18.749], [-5.703, -3.53, 18.748], [-1.922, -0.622, 18.768], [-7.228, -9.334, 18.756], [-1.452, -4.914, 19.158], [-3.749, -2.005, 19.16], [-2.983, -10.716, 19.158], [-5.245, -7.817, 19.155], [-3.562, -4.209, 19.956], [-5.85, -1.298, 19.968], [-5.084, -10.011, 19.969], [-7.353, -7.114, 19.957], [-1.67, -2.749, 20.412], [-6.983, -11.466, 20.409], [-3.177, -8.563, 20.402], [-5.461, -5.658, 20.406], [-3.355, -6.364, 21.206], [-5.641, -3.459, 21.21], [-1.838, -0.552, 21.226], [-7.147, -9.268, 21.217], [-1.53, -4.982, 21.609], [-3.817, -2.075, 21.61], [-3.045, -10.783, 21.618], [-5.314, -7.889, 21.616], [-3.983, -4.508, 22.528], [-6.267, -1.612, 22.551], [-5.49, -10.318, 22.549], [-7.778, -7.42, 22.526], [-2.153, -3.121, 22.922], [-4.429, -0.228, 22.938], [-3.663, -8.94, 22.96], [-5.955, -6.038, 22.931]]}, "structure_relaxed_in_r2scan": {"lattice_angstrom": [[-6.077, 0.0, 0.0], [-3.038, -11.616, 0.0], [2.145, 3.086, 40.469]], "species": ["Ni", "Ni", "Ni", "Ni", "Ni", "Ni", "Ni", "Ni", "Ge", "Ge", "Ge", "Ge", "Ni", "Ni", "Ni", "Ni", "Ni", "Ni", "Ni", "Ni", "Ge", "Ge", "Ge", "Ge", "Ni", "O", "O", "O", "O", "O", "O", "O", "O", "Ga", "Ga", "Ga", "Ga", "Ga", "Ga", "Ga", "Ga", "O", "O", "O", "O", "O", "O", "O", "O", "Ga", "Ga", "Ga", "Ga", "Ga", "Ga", "Ga", "Ga", "O", "O", "O", "O", "O", "O", "O", "O", "O", "O", "O", "O", "O", "O", "O", "O", "Ga", "Ga", "Ga", "Ga", "Ga", "Ga", "Ga", "Ga", "O", "O", "O", "O", "O", "O", "O", "O", "Ga", "Ga", "Ga", "Ga", "Ga", "Ga", "Ga", "Ga", "O", "O", "O", "O", "O", "O", "O", "O", "O", "O", "O", "O", "O", "O", "O", "O", "Ga", "Ga", "Ga", "Ga", "Ga", "Ga", "Ga", "Ga", "O", "O", "O", "O", "O", "O", "O", "O", "Ga", "Ga", "Ga", "Ga", "Ga", "Ga", "Ga", "Ga", "O", "O", "O", "O", "O", "O", "O", "O", "O", "O", "O", "O", "O", "O", "O", "O", "Ga", "Ga", "Ga", "Ga", "Ga", "Ga", "Ga", "Ga", "O", "O", "O", "O", "O", "O", "O", "O", "Ga", "Ga", "Ga", "Ga", "Ga", "Ga", "Ga", "Ga", "O", "O", "O", "O", "O", "O", "O", "O", "Ni", "Ni", "Ge", "Ge", "Ge", "Ge", "Ni", "Ni", "Ni", "Ni", "Ni", "Ni", "Ni", "Ni", "Ge", "Ge", "Ge", "Ge", "Ni", "Ni", "Ni", "Ni", "Ni", "Ni", "Ni", "Ni", "Ge", "Ge", "Ge", "Ge", "Ni", "Ni", "Ni", "Ni", "Ni", "Ni", "Ni", "Ni", "Ge", "Ge", "Ge", "Ge", "Ni", "Ni", "Ni", "Ni", "Ni", "Ni", "Ni", "Ni", "Ge", "Ge", "Ge", "Ge", "Ni", "Ni", "Ni", "Ni", "Ni", "Ni", "Ni", "Ni", "Ge", "Ge", "Ge", "Ge"], "cartesian_positions_angstrom": [[-5.987, -9.821, -16.743], [-2.179, -6.932, -16.721], [-0.653, -1.125, -16.738], [-4.473, -4.004, -16.669], [-6.368, -5.455, -16.22], [-2.544, -2.564, -16.22], [-4.077, -8.375, -16.221], [-7.875, -11.282, -16.222], [-6.166, -7.634, -15.406], [-3.908, -10.567, -15.42], [-4.638, -1.87, -15.382], [-2.366, -4.73, -15.35], [-4.183, -6.136, -15.047], [-7.994, -9.042, -15.04], [-2.694, -0.333, -14.961], [-6.484, -3.249, -14.987], [-5.594, -9.51, -14.21], [-6.346, -0.812, -14.196], [-1.81, -6.644, -14.181], [-4.108, -3.772, -14.104], [-3.69, -8.062, -13.75], [-5.955, -5.218, -13.716], [-2.09, -2.243, -13.703], [-7.465, -10.87, -13.706], [-4.186, -1.464, -13.05], [-4.569, -1.563, -11.024], [-7.611, -9.929, -10.972], [-1.503, -4.14, -10.951], [-4.579, -9.929, -10.947], [-7.606, -7.415, -10.942], [-4.564, -4.106, -10.928], [-4.588, -7.395, -10.896], [-1.492, -1.611, -10.893], [-3.013, -2.9, -10.772], [-3.064, -8.661, -10.746], [-6.089, -8.665, -10.722], [-6.085, -2.888, -10.701], [-1.522, -5.78, -10.067], [-7.603, -11.544, -10.059], [-4.56, -11.562, -10.06], [-4.567, -5.752, -10.039], [-3.037, -5.74, -9.004], [-6.088, -11.569, -9.013], [-3.036, -11.564, -9.005], [-6.091, -5.737, -8.994], [-3.042, -2.876, -8.85], [-3.047, -8.703, -8.832], [-6.062, -2.875, -8.813], [-6.094, -8.707, -8.818], [-1.524, -2.857, -7.817], [-4.541, -2.86, -7.797], [-4.566, -8.668, -7.811], [-7.612, -8.667, -7.8], [-3.042, -5.853, -7.053], [-3.04, -0.043, -7.053], [-6.084, -5.854, -7.051], [-6.077, -0.049, -7.05], [-1.523, -1.246, -6.957], [-4.562, -7.053, -6.956], [-4.554, -1.246, -6.944], [-7.604, -7.054, -6.946], [-1.523, -4.456, -6.866], [-4.554, -4.463, -6.863], [-4.561, -10.272, -6.868], [-7.601, -10.273, -6.863], [-3.041, -11.453, -5.036], [-6.076, -11.452, -5.035], [-6.078, -5.644, -5.038], [-3.039, -5.645, -5.036], [-3.038, -8.846, -4.931], [-6.076, -8.846, -4.931], [-6.076, -3.038, -4.931], [-3.038, -3.038, -4.931], [-7.596, -10.055, -4.864], [-4.557, -10.055, -4.864], [-4.557, -4.247, -4.864], [-1.519, -4.247, -4.864], [-6.076, -1.428, -4.054], [-3.038, -1.428, -4.054], [-6.076, -7.236, -4.054], [-3.038, -7.236, -4.054], [-4.557, -1.385, -3.02], [-1.519, -1.385, -3.02], [-4.557, -7.193, -3.02], [-7.596, -7.193, -3.02], [-7.596, -10.19, -2.931], [-4.557, -10.19, -2.931], [-4.557, -4.382, -2.931], [-1.519, -4.382, -2.931], [-6.076, -10.147, -1.897], [-3.038, -10.147, -1.897], [-3.038, -4.339, -1.897], [-6.076, -4.339, -1.897], [-4.557, -1.52, -1.087], [-1.519, -1.52, -1.087], [-4.557, -7.328, -1.087], [-7.596, -7.328, -1.087], [-3.038, -2.729, -1.02], [-6.076, -2.729, -1.02], [-3.038, -8.537, -1.02], [-6.076, -8.537, -1.02], [-3.038, -0.118, -0.913], [-6.076, -0.118, -0.913], [-3.038, -5.926, -0.913], [-6.076, -5.926, -0.913], [-4.557, -1.303, 0.913], [-1.519, -1.303, 0.913], [-4.557, -7.111, 0.913], [-7.596, -7.111, 0.913], [-7.596, -10.308, 1.02], [-4.557, -10.308, 1.02], [-4.557, -4.5, 1.02], [-1.519, -4.5, 1.02], [-6.076, -11.517, 1.087], [-3.038, -11.517, 1.087], [-3.038, -5.709, 1.087], [-6.076, -5.709, 1.087], [-4.557, -2.89, 1.897], [-1.519, -2.89, 1.897], [-4.557, -8.698, 1.897], [-7.596, -8.698, 1.897], [-3.038, -2.847, 2.931], [-6.076, -2.847, 2.931], [-3.038, -8.655, 2.931], [-6.076, -8.655, 2.931], [-3.038, -0.036, 3.02], [-6.076, -0.036, 3.02], [-3.038, -5.844, 3.02], [-6.076, -5.844, 3.02], [-4.557, -11.61, 4.054], [-7.596, -11.61, 4.054], [-1.519, -5.802, 4.054], [-4.557, -5.802, 4.054], [-3.038, -2.982, 4.864], [-6.076, -2.982, 4.864], [-3.038, -8.79, 4.864], [-6.076, -8.79, 4.864], [-1.519, -4.192, 4.931], [-4.557, -4.192, 4.931], [-7.596, -10.0, 4.931], [-4.557, -10.0, 4.931], [-1.521, -1.582, 5.042], [-4.556, -1.584, 5.04], [-7.595, -7.39, 5.038], [-4.556, -7.39, 5.039], [-3.037, -8.565, 6.863], [-6.08, -8.568, 6.865], [-6.073, -2.763, 6.869], [-3.037, -2.767, 6.874], [-6.072, -5.969, 6.95], [-3.044, -0.163, 6.959], [-6.077, -0.17, 6.954], [-3.034, -5.973, 6.964], [-4.557, -7.173, 7.04], [-7.59, -7.172, 7.04], [-1.524, -1.368, 7.048], [-4.557, -1.372, 7.05], [-3.038, -10.17, 7.799], [-6.092, -10.166, 7.818], [-6.064, -4.359, 7.818], [-3.029, -4.363, 7.83], [-4.557, -10.123, 8.819], [-7.612, -10.121, 8.847], [-1.502, -4.346, 8.849], [-4.552, -4.345, 8.856], [-7.584, -7.28, 8.997], [-4.564, -7.27, 8.993], [-1.526, -1.471, 8.996], [-4.555, -1.474, 9.002], [-3.037, -7.237, 10.014], [-6.081, -1.439, 10.037], [-6.072, -7.288, 10.055], [-3.038, -1.464, 10.059], [-4.582, -10.186, 10.716], [-1.516, -4.327, 10.762], [-7.593, -10.187, 10.768], [-4.526, -4.315, 10.771], [-3.007, -5.609, 10.901], [-3.051, -11.406, 10.911], [-6.078, -3.088, 10.91], [-6.08, -11.435, 10.913], [-6.072, -8.919, 10.921], [-3.077, -8.847, 10.994], [-3.025, -3.081, 10.972], [-6.065, -5.669, 11.018], [-5.499, -5.633, 13.017], [-3.15, -8.606, 13.036], [-3.329, -6.345, 13.519], [-5.732, -3.439, 13.699], [-1.943, -0.695, 13.696], [-7.132, -9.388, 13.681], [-5.344, -7.933, 14.102], [-3.126, -10.884, 14.075], [-1.556, -4.946, 14.149], [-3.848, -2.093, 14.199], [-3.98, -4.555, 14.909], [-7.768, -7.416, 14.896], [-5.455, -10.345, 14.99], [-6.245, -1.611, 15.015], [-3.626, -8.948, 15.335], [-5.939, -6.054, 15.367], [-4.422, -0.198, 15.362], [-2.178, -3.142, 15.433], [-3.821, -6.757, 16.172], [-6.116, -3.849, 16.181], [-2.331, -0.94, 16.193], [-7.614, -9.64, 16.178], [-1.938, -5.306, 16.692], [-4.236, -2.392, 16.735], [-3.464, -11.098, 16.642], [-5.724, -8.2, 16.668], [-4.061, -4.613, 17.416], [-6.356, -1.691, 17.462], [-5.577, -10.41, 17.456], [-7.845, -7.511, 17.42], [-2.095, -3.085, 17.907], [-4.386, -0.162, 17.867], [-3.597, -8.893, 17.834], [-5.882, -5.987, 17.87], [-3.402, -6.444, 18.749], [-5.688, -3.542, 18.758], [-1.911, -0.625, 18.77], [-7.213, -9.34, 18.762], [-1.438, -4.914, 19.207], [-3.738, -2.004, 19.206], [-2.972, -10.715, 19.202], [-5.229, -7.82, 19.189], [-3.563, -4.221, 19.957], [-5.854, -1.309, 19.975], [-5.086, -10.021, 19.987], [-7.352, -7.125, 19.957], [-1.674, -2.76, 20.484], [-6.986, -11.479, 20.461], [-3.176, -8.572, 20.439], [-5.463, -5.666, 20.462], [-3.347, -6.366, 21.227], [-5.632, -3.457, 21.236], [-1.83, -0.547, 21.241], [-7.135, -9.271, 21.238], [-1.526, -4.99, 21.671], [-3.812, -2.082, 21.673], [-3.035, -10.782, 21.678], [-5.298, -7.904, 21.663], [-3.986, -4.522, 22.558], [-6.288, -1.624, 22.586], [-5.489, -10.336, 22.588], [-7.786, -7.436, 22.548], [-2.159, -3.133, 22.981], [-4.439, -0.248, 22.985], [-3.671, -8.949, 23.022], [-5.96, -6.054, 22.968]]}}], "notes_on_the_results": {"notes": ["at electron barriers under 0.31 eV the Fermi level is inside r²SCAN's own conduction band, whose electrons may hold the barrier up", "the search could add or remove atoms at the chemical potentials given, as if from a reservoir, and the interface energy includes what that gained; had the two crystals been their only source, with pure elements left over, the same cells would give 1.94 J/m², or less if those elements reacted in turn", "the valence edge is the highest level on the k-mesh, without spin–orbit coupling, so the gap and the hole barrier may be a little over this method's converged values"]}, "run_times": ["structure search with the learned potential PET-MAD (251 atoms): 2,416 s on 16 vCPUs (AMD EPYC).", "r²SCAN relaxation (251 atoms): 806 s on 16 vCPUs (AMD EPYC).", "r²SCAN single point (251 atoms): 460 s on 60 vCPUs (AMD EPYC)."]}